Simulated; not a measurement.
{"formula": "CsHgCrBr6", "space_group": "P312", "property": "magnetic ground state among collinear orders", "method": {"name": "r²SCAN+U+rVV10 (U = 1 eV on Cr)", "program": "dft", "known_error": "On oxides and halides with a U in our tests, it told rightly whether a magnet has a net moment or is an antiferromagnet in 158 of 184, missed measured ordered moments by 0.3 μB on average, and gave an order to 10 of 11 that really have none. Its competing phases and elements may have used any of our builds. Put on one zero, their energies agreed within 0.13 meV per atom in nine of ten, but about one magnetic run in fifty ended in another state."}, "notes": ["The moments are spins alone, and a site's is that within a sphere whose radius is about 0.4 of its atom's shortest bond.", "The values with spin–orbit coupling rest on a further run, with no atom moved and the spins started along c. All the others leave it out.", "In our tests on five chlorides and bromides, the gap in r²SCAN with a U was up to 1.5 eV too narrow.", "The nearest spins form triangles, whose three spins can't all be opposed. So a non-collinear order, which this search leaves out, may be lower."], "caution": "Some of these results are doubtful; see the notes after them.", "values": {"magnetic_order": "antiferromagnetic", "kind_of_order_is_decided_in_this_method": true, "net_moment_μB_per_formula_unit": 0.0, "site_moments_μB": {"Cr": [2.9, -2.9], "Br": [0.03, -0.03]}, "with_spin_orbit": {"sizes_of_spin_moments_μB": {"Cr": 2.9}}, "without_it_on_the_same_k_points": {"sizes_of_spin_moments_μB": {"Cr": 2.9}}, "list_of_orders": [{"order": "the ground state's order (spins opposed in 2/3 of the Cr–Cr pairs at 6.89 Å and all at 8.04 Å)", "energy_meV_per_magnetic_atom": -1.4}, {"order": "spins opposed in 2/3 of the Cr–Cr pairs at 6.89 Å and none at 8.04 Å", "energy_meV_per_magnetic_atom": -1.4}, {"order": "parallel spins", "energy_meV_per_magnetic_atom": 0}, {"order": "spins opposed in none of the Cr–Cr pairs at 6.89 Å and all at 8.04 Å", "energy_meV_per_magnetic_atom": 0.0}]}, "structure": {"cell": {"a": 6.891, "c": 8.036}, "sites": [["Cs", "1a", 0, 0, 0], ["Hg", "1d", "1/3", "2/3", 0.5], ["Cr", "1f", "2/3", "1/3", 0.5], ["Br", "6l", 0.3782, 0.0314, 0.3144]], "relaxed_in": "r²SCAN+U+rVV10 (U = 1 eV on Cr)", "starting_structure": "a calculated one from the Alexandria database"}, "ground_state": {"method": "r²SCAN+U+rVV10", "program": "dft", "energy_above_hull_meV_per_atom": 76}, "notes_on_the_results": {"notes": ["By their coarse meshes of k-points, the list's energies can be several meV off.", "Spins are opposed in 2/3 of the Cr–Cr pairs at 6.89 Å and in all at 8.04 Å. The spins form alternating (101) layers, 4.8 Å apart. With its spins parallel, the net moment is 3.00 μB per formula unit, which counts the spin outside the spheres too.", "This is the lowest state found from five collinear starts. The list's distances and energies, per Cr, are from rougher runs with fewer k-points, on the structure relaxed from parallel spins. With the full k-points, and relaxed only where that promised a gain, this state lies 1.4 meV per Cr below parallel spins. Relaxing this order promised next to no gain, so its structure is the one to which the parallel start relaxed. The list leaves out the state without moments, which lies at +3265."]}}